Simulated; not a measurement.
{"formula": "KAcPdO3", "space_group": "C2/m", "property": "Bader charges", "method": {"name": "r²SCAN, with Bader's analysis of the density", "program": "our DFT code", "known_error": "In our tests on over 100 crystals, our DFT code's and VASP's mean charges of an element differed by 0.01 e in the median, and by about 0.3 e at most, in perchlorates, where our DFT code's match a calculation with all the electrons."}, "notes": ["Sites are numbered by element in the order of the structure's list, and are given only where an element's atoms differ by 0.05 e or more.", "A Bader charge is not an oxidation state: in a salt it's usually smaller, and in an alloy it also counts how the atoms share the space.", "Our own script averages the atoms' charges, and gives any maximum of the density on a bond between two like atoms of a non-metal or metalloid to those atoms.", "The values leave out spin–orbit coupling."], "caution": "The crystal's structure or ground state is in some doubt; see the notes after the results.", "values": {"mean_charges_e": {"K": 0.82, "Pd": 0.74, "Ac": 2.21, "O": -1.26}, "charges_of_unlike_sites_e": {"O1": -1.19, "O2": -1.31, "O3": -1.28}, "mean_basin_volumes_Å3": {"K": 19.0, "Pd": 17.8, "Ac": 21.4, "O": 14.3}}, "structure": {"cell": {"a": 13.8, "b": 4.041, "c": 7.56, "beta": 106.54}, "sites": [["K", "4i", 0.1392, 0, 0.0664], ["Pd", "4i", 0.494, 0, 0.7332], ["Ac", "4i", 0.1507, 0, 0.5898], ["O", "4i", 0.0065, 0, 0.2976], ["O", "4i", 0.3375, 0, 0.6395], ["O", "4i", 0.3511, 0, 0.2023]], "relaxed_in": "r²SCAN", "starting_structure": "a calculated one from the Alexandria database"}, "ground_state": {"method": "r²SCAN", "program": "our DFT code", "energy_above_hull_meV_per_atom": 0, "magnetic_order": "none"}, "notes_on_the_results": {"notes": ["The remaining notes are on the crystal's structure and ground state.", "In our tests on compounds of Rh, Ir, Pd, Pt or Au with oxygen or a halogen, so narrow a gap in r²SCAN was typically 45 to 65% narrower than HSE06's, which may itself be too wide."]}, "run_times": {"this_property": ["Our DFT code, r²SCAN single point with Bader charges (12 atoms, 200 k-points): 55 s on 4 vCPUs (Intel Xeon)."]}}